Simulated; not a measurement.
{"formula": "Sc4Fe3In16", "space_group": "P4/mmm", "property": "Bader charges", "method": {"name": "r²SCAN, with Bader's analysis of the density", "program": "our DFT code", "known_error": "In our tests on over 100 crystals, our DFT code's and VASP's mean charges of an element differed by 0.01 e in the median, and by about 0.3 e at most, in perchlorates, where our DFT code's match a calculation with all the electrons."}, "notes": ["Sites are numbered by element in the order of the structure's list, and are given only where an element's atoms differ by 0.05 e or more.", "A Bader charge is not an oxidation state: in a salt it's usually smaller, and in an alloy it also counts how the atoms share the space.", "Our own script averages the atoms' charges, and gives any maximum of the density on a bond between two like atoms of a non-metal or metalloid to those atoms.", "Electrons between the atoms, as in an electride, count as an atom's unless the density has a maximum there.", "The remaining notes are on the crystal's structure and ground state.", "r²SCAN puts the magnetic metals Cr, Fe and Co too low in energy beside many of their compounds, so one that has been made can seem unstable, most of all where that element is among its competing phases.", "r²SCAN can give a metal moments that are too large, or that the real one lacks, and can choose the wrong order."], "caution": "The crystal's structure or ground state is in some doubt; see the notes after the results.", "values": {"mean_charges_e": {"Sc": 1.41, "Fe": -0.12, "In": -0.33}, "charges_of_unlike_sites_e": {"Fe1": -0.17, "Fe2": -0.1, "In1": -0.44, "In2": -0.47, "In3": -0.44, "In4": -0.21}, "mean_basin_volumes_Å3": {"Sc": 13.8, "Fe": 15.2, "In": 25.2}}, "structure": {"cell": {"a": 6.488, "c": 11.986}, "sites": [["Sc", "4i", 0, 0.5, 0.1912], ["Fe", "1a", 0, 0, 0], ["Fe", "2e", 0, 0.5, 0.5], ["In", "2g", 0, 0, 0.2116], ["In", "2h", 0.5, 0.5, 0.1948], ["In", "4j", 0.2744, 0.2744, 0], ["In", "8r", 0.2518, 0.2518, 0.3759]], "relaxed_in": "r²SCAN", "starting_structure": "a guess, made by putting other elements into a known structure and scaling its cell"}, "ground_state": {"method": "r²SCAN", "program": "our DFT code", "energy_above_hull_meV_per_atom": 110, "magnetic_order": "antiferromagnetic"}, "notes_on_the_results": {"notes": ["The remaining notes are on the crystal's structure and ground state.", "In its magnetic order, a distortion shifts atoms by up to 0.01 Å, which is averaged out in the structure that is given."]}, "run_times": {"this_property": ["Our DFT code, r²SCAN single point with Bader charges (46 atoms, 128 k-points, spin-polarised): 3.1 min on 16 vCPUs (AMD EPYC)."]}}